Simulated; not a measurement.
{"formula": "PtSnF6", "space_group": "C2/m", "property": "spin–orbit splittings at the band edges", "method": {"name": "r²SCAN with spin–orbit coupling", "program": "dft", "known_error": "In our tests on 11 semiconductors with no atom heavier than tellurium, r²SCAN's split-off energies were typically 5% under the measured ones (in Carrier and Wei, arXiv:cond-mat/0403409), while its gaps are usually too narrow, and its spin splittings have had only one test against measurement (Sakano et al., arXiv:1205.3005)."}, "notes": ["The bands, and so the gap, were made self-consistent with spin–orbit coupling, with no atom moved.", "The crystal has an inversion, which with time reversal keeps every level twofold, so no band's spins are split.", "Coordinates of k are in the reciprocal axes of the conventional cell.", "The remaining notes are on the crystal's structure and ground state.", "In our tests on compounds of Rh, Ir, Pd, Pt or Au with oxygen or a halogen, the gap in r²SCAN+rVV10 was typically 30 to 50% narrower than HSE06's, which may itself be too wide.", "With spin–orbit coupling a gap in r²SCAN+rVV10 is usually too narrow, so it needn't be nearer the real one than the gap without."], "caution": "The crystal's structure or ground state is in some doubt; see the notes after the results.", "structure": {"cell": {"a": 8.936, "b": 5.595, "c": 4.811, "beta": 109.67}, "sites": [["Pt", "2a", 0, 0, 0], ["Sn", "2d", 0, 0.5, 0.5], ["F", "4i", 0.3107, 0, 0.595], ["F", "8j", 0.0948, 0.2462, 0.8111]], "relaxed_in": "r²SCAN+rVV10", "starting_structure": "a calculated one from the Alexandria database"}, "values": {"r²SCAN_gap_without_the_coupling_eV": 1.97, "r²SCAN_gap_with_the_coupling_eV": 1.76, "valence_top_at": "near k = (0, 0.17, 0.5)", "conduction_bottom_at": "near k = (0.02, 0.48, −0.5)", "valence_spin_splitting_meV": 0, "valence_spin_splitting_coefficient_α_eV_Å": 0, "conduction_spin_splitting_meV": 0, "conduction_spin_splitting_coefficient_α_eV_Å": 0}, "ground_state": {"method": "r²SCAN+rVV10", "program": "dft", "energy_above_hull_meV_per_atom": 91, "magnetic_order": "none"}, "notes_on_the_results": {"notes": ["Without the coupling, the valence edge at the zone-boundary point k = (0, 0, 0.5) has three levels within 435 meV. With it, the second pair of levels there lies 295 meV lower than the first, and the third 1.30 eV lower. The closest fit to one threefold level has a split-off energy of 1.11 eV. That doesn't count as a value, since levels so far apart may be unrelated, and fit by chance.", "Without the coupling, the conduction edge isn't a threefold level that lies clear of the other bands, so it gets no split-off energy.", "The remaining notes are on the crystal's structure and ground state.", "The crystal's relaxation moved far from the starting structure.", "The crystal's relaxation began in space group P-1 with 8 atoms in the primitive cell, and ended within 0.03 Å of the higher symmetry of space group C2/m."]}, "run_times": {"this_property": ["r²SCAN single point (8 atoms, 80 k-points): 9 s on 4 vCPUs (AMD EPYC).", "r²SCAN single point (8 atoms, 378 k-points): 8 s on 16 vCPUs (AMD EPYC).", "r²SCAN single point with band energies (8 atoms, 80 k-points, bands at 260 k-points): 9 s on 16 vCPUs (AMD EPYC).", "r²SCAN single point with band energies, 2 runs (8 atoms, 80 k-points): 8 s (bands at 30 k-points) and 10 s (bands at 38 k-points) on 4 vCPUs (AMD EPYC).", "r²SCAN+SOC single point with band energies (8 atoms, 80 k-points, with a search for the band edges over many further k-points): 9 s on 16 vCPUs (AMD EPYC).", "Together these used 8.7 vCPU-minutes."]}}